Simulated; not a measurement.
{"formula": "BaZn(SeO3)2", "space_group": "P2_1/c", "property": "Raman spectrum", "method": {"name": "harmonic modes at Γ, from force constants, Born charges and Raman tensors by perturbation theory in r²SCAN, with Placzek's formula for a powder's areas at 532 nm and 300 K, off resonance", "program": "The DFT code, with our own scripts for the modes, their symmetries and their areas", "known_error": "In our tests on 40 insulators, half of 110 measured Raman lines were met within 1.4%, and nine in ten within 7%; the line of largest area was the one that is measured strongest in 8 of 10 crystals (whose spectra we took from memory), and no efficiency was set against a measured one."}, "notes": ["Strongest means of largest area. Widths aren't calculated, and a narrow line may stand taller.", "Only a few kinds of bond are examined in naming a mode's motion, so it may also stretch others.", "The remaining notes are on the crystal's structure and ground state.", "The gap in r²SCAN is typically 20 to 30% too narrow, by our tests."], "caution": "The crystal's structure or ground state is in some doubt; see the notes after the results.", "values": {"lines_allowed_by_symmetry": 60, "strongest_line_cm-1": 857, "strongest_line_percent_of_area": 28, "strongest_line_efficiency_1e-9_per_cm_per_sr": 180, "total_efficiency_1e-9_per_cm_per_sr": 660, "lines": [{"frequency_cm-1": 24, "symmetry": "Ag", "area_percent_of_strongest": null, "kinetic_energy_and_motion": "Ba 33%, Se 30%, O 20%"}, {"frequency_cm-1": 34, "symmetry": "Ag", "area_percent_of_strongest": null, "kinetic_energy_and_motion": "Ba 42%, Se 28%, O 20%"}, {"frequency_cm-1": 46, "symmetry": "Bg", "area_percent_of_strongest": null, "kinetic_energy_and_motion": "Se 37%, Ba 25%, O 22%"}, {"frequency_cm-1": 51, "symmetry": "Bg", "area_percent_of_strongest": "<1", "kinetic_energy_and_motion": "Zn 36%, O 36%, Se 22%"}, {"frequency_cm-1": 64, "symmetry": "Bg", "area_percent_of_strongest": 6, "kinetic_energy_and_motion": "Ba 64%, Se 23%"}, {"frequency_cm-1": 66, "symmetry": "Ag", "area_percent_of_strongest": 9, "kinetic_energy_and_motion": "Ba 33%, O 27%, Se 25%"}, {"frequency_cm-1": 72, "symmetry": "Ag", "area_percent_of_strongest": 2, "kinetic_energy_and_motion": "Ba 46%, Zn 26%, O 23%"}, {"frequency_cm-1": 74, "symmetry": "Ag", "area_percent_of_strongest": 26, "kinetic_energy_and_motion": "Se 45%, O 34%; shifts SeO₃ groups"}, {"frequency_cm-1": 74, "symmetry": "Bg", "area_percent_of_strongest": 1, "kinetic_energy_and_motion": "Se 40%, Ba 29%, O 23%; shifts SeO₃ groups"}, {"frequency_cm-1": 80, "symmetry": "Bg", "area_percent_of_strongest": 5, "kinetic_energy_and_motion": "Se 43%, O 32%, Ba 16%"}, {"frequency_cm-1": 88, "symmetry": "Ag", "area_percent_of_strongest": 2, "kinetic_energy_and_motion": "Se 36%, Ba 32%, O 28%"}, {"frequency_cm-1": 90, "symmetry": "Bg", "area_percent_of_strongest": "<1", "kinetic_energy_and_motion": "O 34%, Zn 32%, Ba 18%"}, {"frequency_cm-1": 96, "symmetry": "Ag", "area_percent_of_strongest": 1, "kinetic_energy_and_motion": "Ba 39%, O 34%, Zn 18%"}, {"frequency_cm-1": 101, "symmetry": "Bg", "area_percent_of_strongest": 3, "kinetic_energy_and_motion": "O 48%, Se 34%; shifts SeO₃ groups"}, {"frequency_cm-1": 106, "symmetry": "Ag", "area_percent_of_strongest": 4, "kinetic_energy_and_motion": "O 42%, Se 36%, Ba 20%; shifts SeO₃ groups"}, {"frequency_cm-1": 108, "symmetry": "Bg", "area_percent_of_strongest": 3, "kinetic_energy_and_motion": "Se 35%, Ba 34%, O 30%"}, {"frequency_cm-1": 121, "symmetry": "Ag", "area_percent_of_strongest": 2, "kinetic_energy_and_motion": "O 46%, Se 30%, Zn 15%"}, {"frequency_cm-1": 123, "symmetry": "Ag", "area_percent_of_strongest": 2, "kinetic_energy_and_motion": "Se 43%, O 36%"}, {"frequency_cm-1": 124, "symmetry": "Bg", "area_percent_of_strongest": 1, "kinetic_energy_and_motion": "O 48%, Se 27%, Ba 20%"}, {"frequency_cm-1": 134, "symmetry": "Ag", "area_percent_of_strongest": 19, "kinetic_energy_and_motion": "Se 55%, O 32%; shifts SeO₃ groups"}, {"frequency_cm-1": 138, "symmetry": "Bg", "area_percent_of_strongest": 2, "kinetic_energy_and_motion": "O 67%; turns SeO₃ groups"}, {"frequency_cm-1": 143, "symmetry": "Ag", "area_percent_of_strongest": 7, "kinetic_energy_and_motion": "O 63%, Se 18%; turns SeO₃ groups"}, {"frequency_cm-1": 147, "symmetry": "Bg", "area_percent_of_strongest": 2, "kinetic_energy_and_motion": "Se 46%, O 25%, Ba 19%"}, {"frequency_cm-1": 151, "symmetry": "Bg", "area_percent_of_strongest": "<1", "kinetic_energy_and_motion": "O 33%, Se 33%, Zn 19%"}, {"frequency_cm-1": 155, "symmetry": "Ag", "area_percent_of_strongest": 2, "kinetic_energy_and_motion": "O 54%, Se 28%"}, {"frequency_cm-1": 165, "symmetry": "Bg", "area_percent_of_strongest": "<1", "kinetic_energy_and_motion": "O 63%, Se 20%; turns SeO₃ groups"}, {"frequency_cm-1": 171, "symmetry": "Ag", "area_percent_of_strongest": 2, "kinetic_energy_and_motion": "O 45%, Zn 43%"}, {"frequency_cm-1": 180, "symmetry": "Bg", "area_percent_of_strongest": "<1", "kinetic_energy_and_motion": "Zn 29%, O 27%, Ba 25%"}, {"frequency_cm-1": 233, "symmetry": "Bg", "area_percent_of_strongest": "<1", "kinetic_energy_and_motion": "O 75%"}, {"frequency_cm-1": 241, "symmetry": "Ag", "area_percent_of_strongest": 9, "kinetic_energy_and_motion": "O 82%; turns SeO₃ groups"}, {"frequency_cm-1": 245, "symmetry": "Bg", "area_percent_of_strongest": 3, "kinetic_energy_and_motion": "O 81%"}, {"frequency_cm-1": 246, "symmetry": "Ag", "area_percent_of_strongest": 5, "kinetic_energy_and_motion": "O 74%, Zn 21%"}, {"frequency_cm-1": 269, "symmetry": "Ag", "area_percent_of_strongest": 6, "kinetic_energy_and_motion": "O 52%, Zn 33%"}, {"frequency_cm-1": 269, "symmetry": "Bg", "area_percent_of_strongest": 2, "kinetic_energy_and_motion": "O 52%, Zn 32%, Se 15%"}, {"frequency_cm-1": 279, "symmetry": "Bg", "area_percent_of_strongest": "<1", "kinetic_energy_and_motion": "O 78%, Zn 17%"}, {"frequency_cm-1": 283, "symmetry": "Ag", "area_percent_of_strongest": "<1", "kinetic_energy_and_motion": "O 79%, Zn 15%; turns SeO₃ groups"}, {"frequency_cm-1": 356, "symmetry": "Ag", "area_percent_of_strongest": 9, "kinetic_energy_and_motion": "O 90%; bends SeO₃ groups"}, {"frequency_cm-1": 360, "symmetry": "Bg", "area_percent_of_strongest": 4, "kinetic_energy_and_motion": "O 81%, Se 16%; bends SeO₃ groups"}, {"frequency_cm-1": 364, "symmetry": "Ag", "area_percent_of_strongest": 3, "kinetic_energy_and_motion": "O 76%, Se 19%; bends SeO₃ groups"}, {"frequency_cm-1": 378, "symmetry": "Bg", "area_percent_of_strongest": "<1", "kinetic_energy_and_motion": "O 86%; bends SeO₃ groups"}, {"frequency_cm-1": 415, "symmetry": "Ag", "area_percent_of_strongest": "<1", "kinetic_energy_and_motion": "O 81%; bends SeO₃ groups"}, {"frequency_cm-1": 419, "symmetry": "Bg", "area_percent_of_strongest": 6, "kinetic_energy_and_motion": "O 82%; bends SeO₃ groups"}, {"frequency_cm-1": 457, "symmetry": "Ag", "area_percent_of_strongest": 11, "kinetic_energy_and_motion": "O 94%; bends SeO₃ groups"}, {"frequency_cm-1": 459, "symmetry": "Bg", "area_percent_of_strongest": "<1", "kinetic_energy_and_motion": "O 95%; bends SeO₃ groups"}, {"frequency_cm-1": 495, "symmetry": "Ag", "area_percent_of_strongest": 4, "kinetic_energy_and_motion": "O 74%, Se 19%; bends SeO₃ groups"}, {"frequency_cm-1": 500, "symmetry": "Bg", "area_percent_of_strongest": 2, "kinetic_energy_and_motion": "O 77%; bends SeO₃ groups"}, {"frequency_cm-1": 501, "symmetry": "Ag", "area_percent_of_strongest": 4, "kinetic_energy_and_motion": "O 81%; bends SeO₃ groups"}, {"frequency_cm-1": 504, "symmetry": "Bg", "area_percent_of_strongest": 2, "kinetic_energy_and_motion": "O 79%, Se 19%; bends SeO₃ groups"}, {"frequency_cm-1": 670, "symmetry": "Bg", "area_percent_of_strongest": "<1", "kinetic_energy_and_motion": "O 84%, Se 16%; stretches Se–O antisymmetrically"}, {"frequency_cm-1": 671, "symmetry": "Ag", "area_percent_of_strongest": 7, "kinetic_energy_and_motion": "O 84%, Se 16%; stretches Se–O antisymmetrically"}, {"frequency_cm-1": 706, "symmetry": "Ag", "area_percent_of_strongest": 13, "kinetic_energy_and_motion": "O 84%, Se 16%; stretches Se–O antisymmetrically"}, {"frequency_cm-1": 707, "symmetry": "Bg", "area_percent_of_strongest": 3, "kinetic_energy_and_motion": "O 84%, Se 16%; stretches Se–O antisymmetrically"}, {"frequency_cm-1": 739, "symmetry": "Ag", "area_percent_of_strongest": 3, "kinetic_energy_and_motion": "O 85%; stretches Se–O antisymmetrically"}, {"frequency_cm-1": 750, "symmetry": "Bg", "area_percent_of_strongest": 3, "kinetic_energy_and_motion": "O 86%; stretches Se–O"}, {"frequency_cm-1": 793, "symmetry": "Ag", "area_percent_of_strongest": 24, "kinetic_energy_and_motion": "O 85%; stretches Se–O"}, {"frequency_cm-1": 806, "symmetry": "Bg", "area_percent_of_strongest": 5, "kinetic_energy_and_motion": "O 87%; stretches Se–O"}, {"frequency_cm-1": 837, "symmetry": "Bg", "area_percent_of_strongest": 10, "kinetic_energy_and_motion": "O 87%; stretches Se–O"}, {"frequency_cm-1": 838, "symmetry": "Ag", "area_percent_of_strongest": 12, "kinetic_energy_and_motion": "O 88%; stretches Se–O"}, {"frequency_cm-1": 857, "symmetry": "Ag", "area_percent_of_strongest": 100, "kinetic_energy_and_motion": "O 86%; stretches Se–O"}, {"frequency_cm-1": 862, "symmetry": "Bg", "area_percent_of_strongest": 2, "kinetic_energy_and_motion": "O 85%; stretches Se–O"}], "optical_modes_by_where_symmetry_allows_them": {"Raman": "30Ag + 30Bg", "infrared": "29Au + 28Bu"}, "mean_electronic_permittivity": 3.14}, "structure": {"cell": {"a": 5.552, "b": 16.6, "c": 8.53, "beta": 123.26}, "sites": [["Ba", "4e", 0.0237, 0.2186, 0.1482], ["Zn", "4e", 0.2616, 0.0806, 0.9044], ["Se", "4e", 0.2852, 0.5661, 0.1701], ["Se", "4e", 0.4508, 0.6326, 0.8362], ["O", "4e", 0.0849, 0.6491, 0.6904], ["O", "4e", 0.1079, 0.6533, 0.1036], ["O", "4e", 0.191, 0.5298, 0.3184], ["O", "4e", 0.3667, 0.0928, 0.1638], ["O", "4e", 0.4548, 0.2179, 0.5408], ["O", "4e", 0.4563, 0.1521, 0.8225]], "relaxed_in": "r²SCAN", "starting_structure": "a calculated one from the Materials Project"}, "ground_state": {"method": "r²SCAN", "program": "dft", "energy_above_hull_meV_per_atom": 0, "magnetic_order": "none"}, "notes_on_the_results": {"notes": ["Its lines under 50 cm⁻¹ aren't counted among the strongest, in the shares or in the efficiencies. They lie close to the laser's own line, and their areas go nearly as the inverse square of an unsure frequency. As calculated, and in percent of the strongest line above 50 cm⁻¹, those areas are 20 at 24, 7 at 34 and 8 at 46 cm⁻¹.", "In the vibration at 857 cm⁻¹, with the largest move of an atom taken as 0.1 Å, the first-order changes of length include +0.02 to +0.12 Å for Se–O (1.67 to 1.73 Å long, and changing most at 1.67), −0.02 to −0.01 Å for Zn–O (1.93 to 1.99 Å long) and −0.08 to 0.00 Å for Ba–O (2.78 to 3.18 Å long, and changing most at 2.82).", "For the three strongest lines above 50 cm⁻¹, the sites with at least 15% of the kinetic energy are: O2 (49%) and O5 (23%) in the Ag line at 857 cm⁻¹; Se1 (33%) in the Ag line at 74 cm⁻¹; O3 (28%) and O4 (24%) in the Ag line at 793 cm⁻¹. An element's sites are numbered in the structure's order.", "A separate calculation of its harmonic spectrum, by frozen waves, found no imaginary mode at its own wavevectors.", "The remaining notes are on the crystal's structure and ground state.", "Learned potentials relaxed some other structures of this formula and put them higher, and DFT didn't calculate them, so one may still be lower."]}, "run_times": {"this_property": ["r²SCAN DFPT Γ-point phonons, permittivity and Born charges with their ground state (40 atoms, 16 k-points, further k-points of its own for the field's response): 3.1 min on 16 vCPUs (AMD EPYC).", "r²SCAN DFPT Raman tensors and χ⁽²⁾ with their ground state (40 atoms, 6 k-points, 24-point k-mesh for the density and further k-points of its own for the field's response): 6.2 min on 16 vCPUs (Intel Xeon).", "Together these used 2.5 vCPU-hours."]}}